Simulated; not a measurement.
{"material": "amorphous Sr₀.₇Hf₀.₃O₁.₃ on GaN", "family": "amorphous insulators on GaN and silicon carbide", "design": {"channel": "GaN", "host": "Sr", "guest": "Hf", "share": 0.3, "nitrogen": 0}, "what": "one cell of amorphous Sr₀.₇Hf₀.₃O₁.₃", "formula": "Hf13Sr30O56", "method": "Quenched from the melt with the learned potential PET-MAD, which also gave the vibrations, and relaxed with its cell in r²SCAN (our DFT code). The gap with vibrations is from one snapshot, so its difference from the gap at rest is noisy. A gap is at Γ. It passes over one filled level for every 20 anions, and up to as many empty ones that are spread over fewer than ten atoms. Our DFT code is version 0.2.0, and VASP is version 6.6.1, in our patched build r10. PET-MAD gives forces in two ways, as the gradient of its energy and by a quicker direct prediction, which needn't agree with it. This cell was quenched with the gradient, and the glasses in the method's own check against measurements with the direct forces. The optical permittivity is from r²SCAN in VASP.", "check_against_measurements": {"summary": "Barriers for holes were compared with 18 photoemission values from three groups, mostly of simple oxides on GaN. A change of insulator within one group's values was 0.63 eV off, against 1.03 eV for predicting no change, but among the metal oxides alone it was hardly better than predicting no change. Barriers for electrons failed the same check (1.6 eV off, no better than no change), and oxynitrides, the interface's own dipole and the other properties are unchecked.", "properties": {"barrier for holes": {"bar": "missed, with an error in a change of 0.63 eV, where 0.5 was allowed and predicting no change gives 1.03", "least_change_taken_as_resolved": "0.65 eV"}}, "failed": {"barrier for electrons": "an error in a change of 1.63 eV, against a bar of 0.50 and 1.60 for predicting no change"}}, "known_limit": "Against 12 measured cases on GaN and SiC, ten of this method's conduction edges were within about 0.8 eV, as often high as low. MgO's was about 3 eV too low, and that of an oxide of Al and Ti 1.5 eV too high. So a change in the barrier for electrons between insulators was no better than predicting none.", "caveats": ["By our own rule, a cell is partly crystallised if its cations' strongest Bragg peak is over half a perfect crystal's. Glassy ones have 0.15 to 0.4 of it, and some lie between.", "The hybrid's gaps of these glasses can miss those of real films by about 2 eV either way. Silica's is 9.9 eV against a measured 8.9 (Afanas'ev and Stesmans, 2000), and MgO's barriers on GaN are 2.3 eV for holes and 0.1 for electrons, against a measured 1.2 and 2.8 (Supardan and colleagues, 2019)."], "quench_ps": 13.8, "partly_crystallised": false, "density_g_cm3": 5.507, "optical_permittivity_zz": 3.264, "gap_ev": {"r2scan": 3.118, "hse06": 4.059, "dielectric_dependent_pbe0": 5.272, "dielectric_dependent_pbe0_with_vibrations": 5.172}, "cations": {"Hf": {"anions_around": 5.154, "median_bond_angstrom": 2.035}, "Sr": {"anions_around": 5.633, "median_bond_angstrom": 2.53}}, "largest_force_left_ev_angstrom": 0.021, "structure_from_learned_potential": {"lattice_angstrom": [[12.142, 0.0, 0.0], [0.0, 12.142, 0.0], [0.0, 0.0, 12.142]], "sites_fractional": [["O", 0.1731, 0.7962, 0.8663], ["Hf", 0.8728, 0.4115, 0.0218], ["Sr", 0.1917, 0.9777, 0.9668], ["O", 0.3037, 0.0536, 0.6175], ["O", 0.0527, 0.6292, 0.7649], ["Sr", 0.9028, 0.4418, 0.7406], ["O", 0.2513, 0.6071, 0.0647], ["Hf", 0.2912, 0.194, 0.1876], ["Sr", 0.7432, 0.9678, 0.3235], ["O", 0.7872, 0.3262, 0.5033], ["Sr", 0.253, 0.1585, 0.4597], ["O", 0.6245, 0.7536, 0.9675], ["O", 0.9717, 0.3319, 0.9241], ["O", 0.7918, 0.9233, 0.5081], ["O", 0.205, 0.5652, 0.297], ["Sr", 0.0079, 0.1637, 0.1728], ["O", 0.5036, 0.5002, 0.902], ["O", 0.2534, 0.4292, 0.7598], ["Sr", 0.3574, 0.4558, 0.3832], ["O", 0.9339, 0.785, 0.999], ["O", 0.33, 0.0513, 0.0987], ["Sr", 0.9667, 0.656, 0.574], ["O", 0.0297, 0.9769, 0.0851], ["O", 0.4384, 0.5786, 0.2426], ["Sr", 0.5166, 0.4164, 0.1535], ["O", 0.1663, 0.1725, 0.285], ["O", 0.9956, 0.7125, 0.3859], ["O", 0.5085, 0.5389, 0.6493], ["Sr", 0.9784, 0.8359, 0.8008], ["Sr", 0.7657, 0.3343, 0.2963], ["Hf", 0.8806, 0.9504, 0.0226], ["Sr", 0.1687, 0.4257, 0.1335], ["O", 0.7691, 0.2782, 0.7524], ["O", 0.0942, 0.0311, 0.792], ["O", 0.2364, 0.351, 0.5074], ["O", 0.7574, 0.9036, 0.1248], ["O", 0.8396, 0.9579, 0.8621], ["Sr", 0.1826, 0.2605, 0.8519], ["O", 0.5692, 0.8684, 0.2839], ["O", 0.7876, 0.5963, 0.6466], ["O", 0.3519, 0.6439, 0.7799], ["Sr", 0.5474, 0.1969, 0.3879], ["Hf", 0.1683, 0.9782, 0.6544], ["O", 0.3283, 0.1073, 0.8712], ["Sr", 0.0205, 0.8495, 0.2418], ["Sr", 0.4182, 0.6737, 0.9615], ["Hf", 0.9416, 0.9831, 0.5127], ["O", 0.3793, 0.7441, 0.3775], ["Sr", 0.919, 0.1513, 0.8265], ["Sr", 0.3745, 0.933, 0.2569], ["O", 0.4329, 0.774, 0.136], ["Sr", 0.4396, 0.7221, 0.5991], ["O", 0.885, 0.1201, 0.5949], ["O", 0.5711, 0.1123, 0.8675], ["Sr", 0.7125, 0.7652, 0.567], ["Sr", 0.0105, 0.5264, 0.3262], ["O", 0.0612, 0.3189, 0.6888], ["O", 0.9467, 0.9992, 0.3507], ["O", 0.9596, 0.527, 0.1021], ["O", 0.3857, 0.1246, 0.3154], ["Sr", 0.6149, 0.3162, 0.8847], ["Hf", 0.2065, 0.6962, 0.7346], ["O", 0.2064, 0.6014, 0.5891], ["Sr", 0.9954, 0.2707, 0.4799], ["O", 0.5454, 0.9744, 0.0408], ["Hf", 0.2967, 0.6715, 0.2091], ["O", 0.6045, 0.1524, 0.5717], ["Sr", 0.7934, 0.664, 0.0618], ["Hf", 0.7494, 0.21, 0.6066], ["Sr", 0.4551, 0.1363, 0.7055], ["Hf", 0.4157, 0.4704, 0.7639], ["Hf", 0.531, 0.7018, 0.3118], ["Hf", 0.5949, 0.8328, 0.1122], ["O", 0.594, 0.6623, 0.4535], ["O", 0.8005, 0.5107, 0.916], ["O", 0.0174, 0.4715, 0.5264], ["Sr", 0.6415, 0.924, 0.846], ["Hf", 0.4461, 0.1008, 0.982], ["O", 0.8611, 0.116, 0.0261], ["O", 0.7016, 0.1519, 0.2815], ["Sr", 0.1888, 0.7421, 0.4448], ["O", 0.5673, 0.3908, 0.3544], ["O", 0.3343, 0.3518, 0.2151], ["O", 0.9607, 0.3354, 0.2788], ["O", 0.2091, 0.8079, 0.2393], ["Hf", 0.1572, 0.4356, 0.6171], ["Sr", 0.6472, 0.4821, 0.5226], ["O", 0.183, 0.242, 0.0611], ["O", 0.7339, 0.3493, 0.0891], ["O", 0.475, 0.3224, 0.75], ["Sr", 0.6814, 0.1426, 0.0919], ["O", 0.5891, 0.792, 0.7095], ["O", 0.0205, 0.8673, 0.6074], ["Sr", 0.0769, 0.6493, 0.9729], ["Sr", 0.6524, 0.6195, 0.8004], ["O", 0.243, 0.8231, 0.6336], ["O", 0.6484, 0.6842, 0.191], ["O", 0.0961, 0.063, 0.5328], ["O", 0.4926, 0.2374, 0.0544]]}, "structure_after_r2scan": {"lattice_angstrom": [[12.594, -0.291, -0.109], [-0.291, 11.727, -0.289], [-0.109, -0.289, 11.949]], "sites_fractional": [["O", 0.1497, 0.7811, 0.8682], ["Hf", 0.8855, 0.4278, 0.0211], ["Sr", 0.1915, 0.9908, 0.9683], ["O", 0.2744, 0.0884, 0.6397], ["O", 0.0556, 0.5933, 0.7195], ["Sr", 0.8824, 0.455, 0.7078], ["O", 0.2724, 0.6066, 0.0585], ["Hf", 0.2844, 0.1887, 0.1887], ["Sr", 0.765, 0.9751, 0.3228], ["O", 0.7775, 0.3219, 0.5146], ["Sr", 0.2333, 0.1593, 0.4613], ["O", 0.6297, 0.7429, 0.984], ["O", 0.9918, 0.3265, 0.9671], ["O", 0.8341, 0.8667, 0.4828], ["O", 0.2108, 0.5772, 0.2923], ["Sr", 0.0129, 0.1857, 0.1321], ["O", 0.5088, 0.5078, 0.8594], ["O", 0.238, 0.4202, 0.7351], ["Sr", 0.3237, 0.4635, 0.4052], ["O", 0.9236, 0.7678, 0.9997], ["O", 0.3427, 0.0498, 0.1034], ["Sr", 0.9405, 0.6862, 0.5321], ["O", 0.0309, 0.9645, 0.0872], ["O", 0.4381, 0.5814, 0.2736], ["Sr", 0.5063, 0.4176, 0.1776], ["O", 0.1579, 0.1356, 0.268], ["O", 0.0212, 0.7411, 0.362], ["O", 0.4533, 0.4984, 0.5926], ["Sr", 0.9484, 0.7566, 0.8041], ["Sr", 0.7702, 0.3437, 0.2957], ["Hf", 0.8845, 0.9343, 0.0171], ["Sr", 0.1783, 0.4222, 0.0843], ["O", 0.757, 0.2833, 0.7597], ["O", 0.1055, 0.0552, 0.7946], ["O", 0.1754, 0.3502, 0.484], ["O", 0.7656, 0.8987, 0.1253], ["O", 0.8365, 0.9162, 0.8551], ["Sr", 0.2338, 0.2256, 0.8051], ["O", 0.5798, 0.8874, 0.2992], ["O", 0.784, 0.6328, 0.6557], ["O", 0.3401, 0.6324, 0.7756], ["Sr", 0.5561, 0.1879, 0.388], ["Hf", 0.1638, 0.9657, 0.6644], ["O", 0.3487, 0.0651, 0.87], ["Sr", 0.0729, 0.9374, 0.284], ["Sr", 0.4287, 0.6796, 0.9474], ["Hf", 0.946, 0.9776, 0.5306], ["O", 0.3866, 0.7716, 0.3854], ["Sr", 0.9409, 0.1657, 0.8223], ["Sr", 0.3916, 0.9421, 0.2609], ["O", 0.4492, 0.7687, 0.1441], ["Sr", 0.4264, 0.7142, 0.6042], ["O", 0.8712, 0.0971, 0.6216], ["O", 0.5749, 0.1091, 0.8703], ["Sr", 0.6983, 0.8029, 0.5978], ["Sr", 0.0272, 0.5315, 0.3111], ["O", 0.0238, 0.3224, 0.6731], ["O", 0.9395, 0.0564, 0.3866], ["O", 0.969, 0.5486, 0.1107], ["O", 0.3764, 0.1421, 0.3299], ["Sr", 0.5961, 0.3205, 0.8791], ["Hf", 0.198, 0.6841, 0.735], ["O", 0.2175, 0.5994, 0.5711], ["Sr", 0.98, 0.2701, 0.4504], ["O", 0.555, 0.9747, 0.053], ["Hf", 0.3139, 0.6736, 0.209], ["O", 0.6115, 0.1246, 0.5744], ["Sr", 0.7974, 0.6639, 0.0944], ["Hf", 0.7487, 0.2001, 0.6158], ["Sr", 0.4576, 0.0994, 0.7024], ["Hf", 0.3956, 0.4593, 0.7377], ["Hf", 0.5331, 0.717, 0.3325], ["Hf", 0.604, 0.8319, 0.1275], ["O", 0.5881, 0.6818, 0.4792], ["O", 0.8206, 0.5218, 0.907], ["O", 0.9901, 0.4874, 0.5087], ["Sr", 0.6471, 0.9232, 0.8683], ["Hf", 0.4573, 0.0922, 0.9888], ["O", 0.8653, 0.1049, 0.0111], ["O", 0.7036, 0.1539, 0.2744], ["Sr", 0.197, 0.7521, 0.4405], ["O", 0.5858, 0.3848, 0.3521], ["O", 0.3183, 0.3558, 0.2131], ["O", 0.9579, 0.337, 0.2614], ["O", 0.2255, 0.8144, 0.2171], ["Hf", 0.1195, 0.4473, 0.6109], ["Sr", 0.6308, 0.4888, 0.5193], ["O", 0.1968, 0.2167, 0.0444], ["O", 0.7509, 0.3665, 0.0887], ["O", 0.4307, 0.2971, 0.7573], ["Sr", 0.6975, 0.1539, 0.0796], ["O", 0.5669, 0.7871, 0.7361], ["O", 0.014, 0.8648, 0.6406], ["Sr", 0.0944, 0.7226, 0.0606], ["Sr", 0.6668, 0.6248, 0.8207], ["O", 0.2491, 0.824, 0.6506], ["O", 0.649, 0.6885, 0.2166], ["O", 0.1144, 0.9918, 0.5037], ["O", 0.5033, 0.2456, 0.0509]]}, "run_times": ["r²SCAN and HSE06 on the channel's crystal in our DFT code (4 atoms): 11 s on 16 vCPUs (Intel Xeon).", "melt and quench of the insulator on the channel with PET-MAD, 10 runs (283 atoms): 1,116 to 3,912 s each on 16 vCPUs (AMD EPYC).", "r²SCAN relaxation of the stack in our DFT code, 10 runs (373 atoms): 439 to 1,441 s each on 16 vCPUs (Intel Xeon).", "melt, quench and vibrations of the glass with PET-MAD, on its energy's gradient, 6 runs (99 atoms): 1,680 to 2,573 s each on 4 vCPUs (Intel Xeon).", "r²SCAN relaxation of the glass in our DFT code, 6 runs (99 atoms): 107 to 550 s each on 16 vCPUs (AMD EPYC).", "levels of the glass in our DFT code, once with HSE06 and twice with dielectric-dependent PBE0, 6 runs (99 atoms): 433 to 685 s each on 16 vCPUs (AMD EPYC, Intel Xeon)."]}